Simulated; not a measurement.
{"material": "Pmmn Ag₃Sn(100) on P6₃/mmc C(0001)", "family": "joints between two conductors", "design": {"substrate": "C P6_3/mmc", "film": "Ag3Sn", "fit": 1}, "method": "One abrupt interface between two stoichiometric slabs in vacuum, at 0 K, with the film strained to the substrate. Indices are on the axes of each space group's standard setting. Each crystal was relaxed beforehand in r²SCAN+rVV10 in VASP. The learned potential PET-MAD ranked its faces and endings, and with D3 chose the arrangement, and but for magnetic metals and some other magnets set the film's thinning and inner displacements and each slab's far face, which DFT holds as they are. r²SCAN+rVV10 in our DFT code (PAW, 480 eV, dipole correction) relaxed up to 6 Å on each side of the interface, and the same atoms of each slab alone, for up to three pairs of endings. The values are those of the pair with the highest work of separation less the cost of its two cuts, which is the potential's less what the bare slabs gain in DFT.", "check_against_measurements": {"summary": "The works were compared with published values for 30 pairs. The 6 pairs of solid elements, whose values rest on estimated surface energies, were 0.27 J/m² off (root mean square), but the 24 of a metal on a carbide, nitride or boride, mostly measured as liquid drops and then raised by 28% (the median by which the solid metals' calculated surface energies exceed their liquids' measured surface tensions), were 1.3 J/m² too high on average, and their differences hardly beat predicting none (1.15 against 1.26 J/m²). The work functions of 41 faces, nearly all of elements, were 0.31 eV off, and 0.11 eV too low on average. Works between other compounds, and the distance, are unchecked. About a fifth of the library was added after this comparison: most of its magnets, ordered alloys and semimetals, every crystal of over 24 atoms, and those with Pr, Nd or a noble gas.", "properties": {"work of separation": {"bar": "missed, with an error in a change of 1.18 J/m², against a bar of 0.45 and 1.44 for predicting no change", "least_change_taken_as_resolved": "1.45 J/m²"}, "contact potential": {"bar": "missed, with an error in a change of 0.41 eV, against a bar of 0.30 and 0.82 for predicting no change", "least_change_taken_as_resolved": "0.45 eV"}}}, "warnings": ["Nothing tests how far the two crystals would react in time, or whether this interface could be grown. Other faces, endings or oxygen contents can give very different values."], "caution": "Some of these results are doubtful; see the notes after them.", "substrate": {"formula": "C", "space_group": "P6_3/mmc", "lattice_lengths_A": [2.456, 2.456, 6.64], "face": "(0001)", "cells_in_the_ending": 1, "outer_planes_before_relaxing": "C₂, C₂ at 3.3 Å", "bare_work_function_eV": 4.3}, "film": {"formula": "Ag3Sn", "space_group": "Pmmn", "lattice_lengths_A": [4.764, 6.022, 5.165], "face": "(100)", "cells_in_the_ending": 1, "outer_planes_before_relaxing": "Ag₃Sn, Ag₃Sn at 2.4 Å", "on_the_relaxed_bare_face": "each element's outermost atom lies at a depth of 0.0 Å for Sn and 0.1 Å for Ag", "note": "The lattice lengths are the unstrained crystal's, and the bare levels the strained film's.", "bare_work_function_eV": 4.48}, "fit": "4 cells of Ag₃Sn(100) on 25 of C(0001), with [010] along [11-20], in 130.6 Å² and 280 atoms; the film is strained by +2.9% and +2.0% in the plane and −2.2% along its normal", "values": {"work_of_separation_J_per_m2": 0.4, "shortest_distance_across_A": 3.47, "contact_potential_eV": 0.18}, "standard_errors": {"contact_potential_eV": 0.08}, "definitions": {"work_of_separation_J_per_m2": "The energy to part the interface into two relaxed slabs, with the film still strained.", "shortest_distance_across_A": "The shortest distance between an atom of the substrate and one of the film.", "contact_potential_eV": "The film's work function less the substrate's, on the bare faces that join.", "standard_errors": "Rough allowances for tied endings, a field in a slab, charge in r²SCAN's bands or a semimetal's gap on the k-mesh. They aren't statistical, and leave out the method's own error."}, "search": ["the learned potential PET-MAD, with D3's dispersion, relaxed 32 placings, and has a work of separation of 0.23 J/m² for this one", "C ends, before relaxing and in one cell of its face, in C₂, C₂ at 3.3 Å", "Ag₃Sn ends, before relaxing and in one cell of its face, in Ag₃Sn, Ag₃Sn at 2.4 Å"], "other_endings": [], "bonding": "shortest distance across 3.47 Å (Sn–C, the film's atom first); contacts within 1.17 times their covalent radii and 0.7 Å of both atoms' shortest: none", "structure": {"cell_A": [[12.28, 0.0, 0.0], [-6.14, 10.635, 0.0], [0.0, 0.0, 38.4]], "symbols": "C C C C C C C C C C C C C C C C C C C C C C C C C C C C C C C C C C C C C C C C C C C C C C C C C C C C C C C C C C C C C C C C C C C C C C C C C C C C C C C C C C C C C C C C C C C C C C C C C C C C C C C C C C C C C C C C C C C C C C C C C C C C C C C C C C C C C C C C C C C C C C C C C C C C C C C C C C C C C C C C C C C C C C C C C C C C C C C C C C C C C C C C C C C C C C C C C C C C C C C C Ag Ag Ag Sn Ag Ag Ag Sn Ag Ag Ag Sn Ag Ag Ag Sn Ag Ag Ag Sn Ag Ag Ag Sn Ag Ag Ag Sn Ag Ag Ag Sn Ag Ag Ag Sn Ag Ag Ag Sn Ag Ag Ag Sn Ag Ag Ag Sn Ag Ag Ag Sn Ag Ag Ag Sn Ag Ag Ag Sn Ag Ag Ag Sn Ag Ag Ag Sn Ag Ag Ag Sn Ag Ag Ag Sn Ag Ag Ag Sn", "substrate_atoms": 200, "positions_from_the_learned_potential_A": [[6.12, 10.63, 7.59], [-0.02, 1.41, 7.59], [6.13, 10.63, 11.09], [1.22, 0.71, 11.09], [6.14, 10.62, 14.57], [0.01, 1.4, 14.58], [6.14, 10.59, 17.99], [1.23, 0.66, 17.98], [11.03, 2.12, 7.59], [-1.25, 3.54, 7.59], [11.05, 2.12, 11.09], [-0.01, 2.83, 11.09], [11.05, 2.1, 14.58], [-1.23, 3.52, 14.58], [11.05, 2.09, 18.01], [0.0, 2.8, 18.0], [9.8, 4.25, 7.59], [-2.48, 5.67, 7.59], [9.82, 4.25, 11.09], [-1.23, 4.96, 11.09], [9.82, 4.23, 14.58], [-2.46, 5.65, 14.57], [9.82, 4.21, 17.99], [-1.23, 4.92, 18.01], [8.58, 6.38, 7.59], [-3.7, 7.79, 7.59], [8.59, 6.38, 11.09], [-2.46, 7.09, 11.09], [8.6, 6.36, 14.57], [-3.68, 7.78, 14.58], [8.59, 6.34, 17.97], [-2.46, 7.05, 17.97], [7.35, 8.5, 7.59], [-4.93, 9.92, 7.59], [7.36, 8.51, 11.09], [-3.69, 9.21, 11.09], [7.37, 8.49, 14.58], [-4.91, 9.91, 14.57], [7.36, 8.47, 17.95], [-3.69, 9.17, 17.93], [-3.7, 10.63, 7.59], [2.44, 1.41, 7.59], [-3.69, 10.63, 11.09], [3.68, 0.71, 11.09], [-3.68, 10.61, 14.57], [2.46, 1.39, 14.57], [-3.69, 10.59, 17.96], [3.68, 0.67, 17.97], [1.21, 2.12, 7.59], [1.21, 3.54, 7.59], [1.22, 2.12, 11.09], [2.45, 2.83, 11.09], [1.23, 2.1, 14.57], [1.23, 3.52, 14.57], [1.23, 2.08, 17.99], [2.45, 2.79, 17.97], [-0.02, 4.25, 7.59], [-0.02, 5.67, 7.59], [-0.01, 4.25, 11.09], [1.22, 4.96, 11.09], [-0.0, 4.23, 14.57], [0.0, 5.65, 14.57], [-0.0, 4.21, 17.99], [1.23, 4.92, 17.97], [-1.25, 6.38, 7.59], [-1.25, 7.79, 7.59], [-1.23, 6.38, 11.09], [-0.01, 7.09, 11.09], [-1.23, 6.36, 14.57], [-1.24, 7.78, 14.57], [-1.23, 6.34, 17.98], [-0.0, 7.05, 17.96], [-2.48, 8.5, 7.59], [-2.48, 9.92, 7.59], [-2.46, 8.51, 11.09], [-1.23, 9.21, 11.09], [-2.46, 8.49, 14.58], [-2.45, 9.9, 14.57], [-2.46, 8.47, 17.95], [-1.23, 9.18, 17.95], [-1.25, 10.63, 7.59], [4.89, 1.41, 7.59], [-1.23, 10.63, 11.09], [6.13, 0.71, 11.09], [-1.22, 10.62, 14.58], [4.91, 1.4, 14.58], [-1.23, 10.59, 17.97], [6.14, 0.66, 17.96], [3.66, 2.12, 7.59], [3.66, 3.54, 7.59], [3.68, 2.12, 11.09], [4.91, 2.83, 11.09], [3.69, 2.1, 14.57], [3.69, 3.52, 14.57], [3.68, 2.09, 17.97], [4.91, 2.79, 17.97], [2.44, 4.25, 7.59], [2.44, 5.67, 7.59], [2.45, 4.25, 11.09], [3.68, 4.96, 11.09], [2.46, 4.22, 14.58], [2.46, 5.64, 14.57], [2.46, 4.21, 17.97], [3.68, 4.92, 17.99], [1.21, 6.38, 7.59], [1.21, 7.79, 7.59], [1.22, 6.38, 11.09], [2.45, 7.09, 11.09], [1.23, 6.36, 14.58], [1.22, 7.78, 14.58], [1.23, 6.33, 17.97], [2.45, 7.04, 17.97], [-0.02, 8.5, 7.59], [-0.02, 9.92, 7.59], [-0.01, 8.51, 11.09], [1.22, 9.21, 11.09], [-0.01, 8.49, 14.58], [0.0, 9.91, 14.58], [-0.01, 8.46, 17.94], [1.22, 9.17, 17.92], [1.21, 10.63, 7.59], [7.35, 1.41, 7.59], [1.22, 10.63, 11.09], [8.59, 0.71, 11.09], [1.23, 10.62, 14.57], [7.37, 1.4, 14.57], [1.22, 10.59, 17.93], [8.59, 0.66, 17.96], [6.12, 2.12, 7.59], [6.12, 3.54, 7.59], [6.13, 2.12, 11.09], [7.36, 2.83, 11.09], [6.14, 2.11, 14.57], [6.14, 3.53, 14.57], [6.14, 2.08, 17.96], [7.37, 2.79, 17.94], [4.89, 4.25, 7.59], [4.89, 5.67, 7.59], [4.91, 4.25, 11.09], [6.13, 4.96, 11.09], [4.91, 4.23, 14.58], [4.91, 5.65, 14.57], [4.91, 4.21, 17.98], [6.14, 4.92, 17.97], [3.66, 6.38, 7.59], [3.66, 7.79, 7.59], [3.68, 6.38, 11.09], [4.91, 7.09, 11.09], [3.68, 6.36, 14.57], [3.68, 7.78, 14.57], [3.68, 6.34, 17.98], [4.91, 7.05, 17.98], [2.44, 8.5, 7.59], [2.44, 9.92, 7.59], [2.45, 8.51, 11.09], [3.68, 9.21, 11.09], [2.46, 8.49, 14.58], [2.46, 9.91, 14.58], [2.45, 8.46, 17.94], [3.68, 9.18, 17.97], [3.66, 10.63, 7.59], [9.8, 1.41, 7.59], [3.68, 10.63, 11.09], [11.05, 0.71, 11.09], [3.69, 10.61, 14.57], [9.82, 1.4, 14.57], [3.68, 10.59, 17.98], [11.05, 0.67, 17.99], [8.58, 2.12, 7.59], [8.58, 3.54, 7.59], [8.59, 2.12, 11.09], [9.82, 2.83, 11.09], [8.6, 2.11, 14.58], [8.59, 3.53, 14.57], [8.59, 2.08, 17.96], [9.82, 2.79, 17.99], [7.35, 4.25, 7.59], [7.35, 5.67, 7.59], [7.36, 4.25, 11.09], [8.59, 4.96, 11.09], [7.36, 4.24, 14.57], [7.37, 5.65, 14.56], [7.37, 4.21, 17.95], [8.59, 4.92, 17.97], [6.12, 6.38, 7.59], [6.12, 7.79, 7.59], [6.13, 6.38, 11.09], [7.36, 7.09, 11.09], [6.14, 6.36, 14.58], [6.14, 7.78, 14.58], [6.14, 6.34, 17.98], [7.36, 7.05, 17.97], [4.89, 8.5, 7.59], [4.89, 9.92, 7.59], [4.91, 8.51, 11.09], [6.13, 9.21, 11.09], [4.91, 8.49, 14.57], [4.91, 9.9, 14.57], [4.91, 8.46, 17.97], [6.13, 9.18, 17.97], [4.65, 8.8, 30.54], [6.23, 6.22, 30.54], [3.07, 6.22, 30.54], [1.58, 8.84, 30.81], [1.58, 5.3, 28.26], [6.24, 7.99, 28.27], [3.07, 7.99, 28.27], [4.65, 5.36, 28.28], [4.66, 8.84, 25.93], [6.18, 6.23, 25.93], [3.12, 6.23, 25.94], [1.58, 8.85, 25.93], [1.58, 5.34, 23.63], [6.22, 7.99, 23.62], [3.1, 7.99, 23.62], [4.65, 5.35, 23.57], [4.66, 8.8, 21.3], [6.22, 6.24, 21.3], [3.08, 6.24, 21.3], [1.59, 8.88, 21.2], [-1.49, 8.8, 30.54], [0.09, 6.22, 30.54], [-3.07, 6.22, 30.54], [-4.56, 8.84, 30.81], [7.72, 5.3, 28.26], [0.1, 7.99, 28.27], [-3.07, 7.99, 28.27], [-1.49, 5.36, 28.28], [-1.48, 8.84, 25.93], [0.04, 6.23, 25.93], [-3.02, 6.23, 25.94], [-4.56, 8.85, 25.93], [7.73, 5.34, 23.63], [0.08, 7.99, 23.61], [-3.04, 7.99, 23.62], [-1.49, 5.34, 23.57], [-1.48, 8.79, 21.3], [0.08, 6.24, 21.3], [-3.05, 6.24, 21.3], [-4.55, 8.87, 21.21], [4.65, 3.48, 30.54], [6.23, 0.9, 30.54], [3.07, 0.91, 30.54], [1.58, 3.52, 30.81], [-4.56, 10.61, 28.26], [6.24, 2.67, 28.27], [3.07, 2.68, 28.27], [4.65, 0.04, 28.28], [4.66, 3.52, 25.93], [6.18, 0.91, 25.93], [3.12, 0.91, 25.94], [1.58, 3.53, 25.93], [1.59, 0.02, 23.63], [6.21, 2.67, 23.62], [3.1, 2.67, 23.62], [4.66, 0.02, 23.56], [4.66, 3.49, 21.3], [6.22, 0.94, 21.3], [3.08, 0.93, 21.3], [1.59, 3.55, 21.23], [-1.49, 3.48, 30.54], [0.09, 0.9, 30.54], [9.21, 0.91, 30.54], [7.72, 3.52, 30.81], [1.58, 10.61, 28.26], [0.1, 2.67, 28.27], [9.21, 2.68, 28.27], [10.79, 0.04, 28.28], [-1.48, 3.52, 25.93], [0.04, 0.91, 25.93], [9.26, 0.91, 25.94], [7.72, 3.53, 25.93], [7.72, 0.02, 23.62], [0.08, 2.67, 23.62], [9.23, 2.67, 23.62], [10.79, 0.02, 23.57], [-1.48, 3.48, 21.32], [0.08, 0.92, 21.3], [9.24, 0.92, 21.29], [7.73, 3.56, 21.21]], "relaxed_positions_A": [[6.12, 10.63, 7.59], [-0.02, 1.41, 7.59], [6.13, 10.63, 11.09], [1.22, 0.71, 11.09], [6.11, 10.63, 14.48], [-0.03, 1.42, 14.48], [6.15, 10.58, 17.84], [1.24, 0.66, 17.84], [11.03, 2.12, 7.59], [-1.25, 3.54, 7.59], [11.05, 2.12, 11.09], [-0.01, 2.83, 11.09], [11.02, 2.13, 14.48], [-1.26, 3.54, 14.48], [11.06, 2.07, 17.84], [0.01, 2.78, 17.82], [9.8, 4.25, 7.59], [-2.48, 5.67, 7.59], [9.82, 4.25, 11.09], [-1.23, 4.96, 11.09], [9.79, 4.26, 14.48], [-2.48, 5.67, 14.48], [9.83, 4.2, 17.84], [-1.22, 4.91, 17.84], [8.58, 6.38, 7.59], [-3.7, 7.79, 7.59], [8.59, 6.38, 11.09], [-2.46, 7.09, 11.09], [8.57, 6.38, 14.49], [-3.71, 7.8, 14.49], [8.61, 6.33, 17.86], [-2.44, 7.04, 17.86], [7.35, 8.5, 7.59], [-4.93, 9.92, 7.59], [7.36, 8.51, 11.09], [-3.69, 9.21, 11.09], [7.34, 8.51, 14.49], [-4.94, 9.92, 14.48], [7.38, 8.46, 17.85], [-3.67, 9.17, 17.85], [-3.7, 10.63, 7.59], [2.44, 1.41, 7.59], [-3.69, 10.63, 11.09], [3.68, 0.71, 11.09], [-3.71, 10.63, 14.48], [2.43, 1.42, 14.48], [-3.67, 10.59, 17.85], [3.69, 0.66, 17.86], [1.21, 2.12, 7.59], [1.21, 3.54, 7.59], [1.22, 2.12, 11.09], [2.45, 2.83, 11.09], [1.2, 2.13, 14.48], [1.2, 3.54, 14.48], [1.24, 2.08, 17.82], [2.46, 2.79, 17.83], [-0.02, 4.25, 7.59], [-0.02, 5.67, 7.59], [-0.01, 4.25, 11.09], [1.22, 4.96, 11.09], [-0.03, 4.25, 14.48], [-0.03, 5.67, 14.48], [0.01, 4.2, 17.82], [1.23, 4.91, 17.83], [-1.25, 6.38, 7.59], [-1.25, 7.79, 7.59], [-1.23, 6.38, 11.09], [-0.01, 7.09, 11.09], [-1.26, 6.38, 14.49], [-1.26, 7.8, 14.48], [-1.22, 6.33, 17.85], [0.01, 7.04, 17.85], [-2.48, 8.5, 7.59], [-2.48, 9.92, 7.59], [-2.46, 8.51, 11.09], [-1.23, 9.21, 11.09], [-2.49, 8.51, 14.49], [-2.49, 9.93, 14.49], [-2.44, 8.46, 17.86], [-1.22, 9.17, 17.86], [-1.25, 10.63, 7.59], [4.89, 1.41, 7.59], [-1.23, 10.63, 11.09], [6.13, 0.71, 11.09], [-1.26, 10.63, 14.49], [4.88, 1.42, 14.49], [-1.22, 10.59, 17.87], [6.15, 0.66, 17.86], [3.66, 2.12, 7.59], [3.66, 3.54, 7.59], [3.68, 2.12, 11.09], [4.91, 2.83, 11.09], [3.65, 2.13, 14.48], [3.65, 3.54, 14.48], [3.69, 2.08, 17.85], [4.92, 2.78, 17.86], [2.44, 4.25, 7.59], [2.44, 5.67, 7.59], [2.45, 4.25, 11.09], [3.68, 4.96, 11.09], [2.42, 4.25, 14.49], [2.43, 5.67, 14.49], [2.46, 4.2, 17.83], [3.69, 4.91, 17.86], [1.21, 6.38, 7.59], [1.21, 7.79, 7.59], [1.22, 6.38, 11.09], [2.45, 7.09, 11.09], [1.2, 6.38, 14.48], [1.2, 7.8, 14.48], [1.24, 6.33, 17.84], [2.47, 7.04, 17.85], [-0.02, 8.5, 7.59], [-0.02, 9.92, 7.59], [-0.01, 8.51, 11.09], [1.22, 9.21, 11.09], [-0.03, 8.51, 14.49], [-0.03, 9.93, 14.49], [0.01, 8.46, 17.85], [1.24, 9.16, 17.84], [1.21, 10.63, 7.59], [7.35, 1.41, 7.59], [1.22, 10.63, 11.09], [8.59, 0.71, 11.09], [1.2, 10.64, 14.49], [7.34, 1.42, 14.48], [1.24, 10.58, 17.85], [8.61, 0.66, 17.85], [6.12, 2.12, 7.59], [6.12, 3.54, 7.59], [6.13, 2.12, 11.09], [7.36, 2.83, 11.09], [6.11, 2.13, 14.49], [6.11, 3.55, 14.49], [6.15, 2.08, 17.86], [7.38, 2.79, 17.84], [4.89, 4.25, 7.59], [4.89, 5.67, 7.59], [4.91, 4.25, 11.09], [6.13, 4.96, 11.09], [4.88, 4.25, 14.49], [4.88, 5.67, 14.49], [4.92, 4.2, 17.87], [6.15, 4.91, 17.87], [3.66, 6.38, 7.59], [3.66, 7.79, 7.59], [3.68, 6.38, 11.09], [4.91, 7.09, 11.09], [3.65, 6.38, 14.49], [3.66, 7.8, 14.49], [3.7, 6.33, 17.87], [4.93, 7.04, 17.87], [2.44, 8.5, 7.59], [2.44, 9.92, 7.59], [2.45, 8.51, 11.09], [3.68, 9.21, 11.09], [2.43, 8.51, 14.49], [2.43, 9.93, 14.49], [2.47, 8.45, 17.85], [3.7, 9.16, 17.86], [3.66, 10.63, 7.59], [9.8, 1.41, 7.59], [3.68, 10.63, 11.09], [11.05, 0.71, 11.09], [3.65, 10.63, 14.48], [9.8, 1.42, 14.48], [3.69, 10.58, 17.86], [11.06, 0.66, 17.85], [8.58, 2.12, 7.59], [8.58, 3.54, 7.59], [8.59, 2.12, 11.09], [9.82, 2.83, 11.09], [8.57, 2.13, 14.48], [8.57, 3.55, 14.48], [8.61, 2.07, 17.84], [9.83, 2.79, 17.84], [7.35, 4.25, 7.59], [7.35, 5.67, 7.59], [7.36, 4.25, 11.09], [8.59, 4.96, 11.09], [7.34, 4.25, 14.49], [7.34, 5.67, 14.49], [7.38, 4.2, 17.84], [8.61, 4.92, 17.84], [6.12, 6.38, 7.59], [6.12, 7.79, 7.59], [6.13, 6.38, 11.09], [7.36, 7.09, 11.09], [6.11, 6.38, 14.49], [6.11, 7.8, 14.49], [6.16, 6.33, 17.87], [7.38, 7.04, 17.86], [4.89, 8.5, 7.59], [4.89, 9.92, 7.59], [4.91, 8.51, 11.09], [6.13, 9.21, 11.09], [4.88, 8.51, 14.49], [4.88, 9.92, 14.49], [4.93, 8.45, 17.87], [6.15, 9.17, 17.85], [4.66, 8.81, 30.6], [6.23, 6.23, 30.6], [3.08, 6.24, 30.6], [1.58, 8.85, 30.87], [1.58, 5.31, 28.31], [6.24, 8.0, 28.33], [3.07, 8.01, 28.33], [4.65, 5.37, 28.33], [4.66, 8.85, 25.99], [6.19, 6.24, 25.99], [3.12, 6.24, 25.99], [1.59, 8.86, 25.99], [1.59, 5.34, 23.69], [6.22, 7.97, 23.68], [3.09, 7.98, 23.68], [4.66, 5.33, 23.63], [4.64, 8.77, 21.36], [6.24, 6.26, 21.36], [3.09, 6.24, 21.36], [1.58, 8.9, 21.29], [-1.48, 8.81, 30.6], [0.09, 6.23, 30.6], [-3.06, 6.24, 30.6], [-4.56, 8.85, 30.87], [7.72, 5.31, 28.31], [0.1, 8.0, 28.33], [-3.07, 8.01, 28.33], [-1.49, 5.37, 28.33], [-1.48, 8.85, 25.99], [0.05, 6.24, 25.99], [-3.02, 6.24, 25.99], [-4.55, 8.86, 25.99], [7.73, 5.34, 23.69], [0.08, 7.98, 23.68], [-3.05, 7.99, 23.68], [-1.48, 5.33, 23.62], [-1.5, 8.78, 21.36], [0.1, 6.26, 21.36], [-3.06, 6.25, 21.36], [-4.57, 8.9, 21.29], [4.66, 3.5, 30.6], [6.23, 0.92, 30.6], [3.08, 0.92, 30.6], [1.58, 3.53, 30.87], [-4.56, 10.63, 28.31], [6.24, 2.68, 28.33], [3.07, 2.69, 28.33], [4.65, 0.05, 28.33], [4.66, 3.53, 25.99], [6.19, 0.93, 25.99], [3.12, 0.92, 25.99], [1.59, 3.55, 25.99], [1.59, 0.02, 23.69], [6.22, 2.66, 23.68], [3.09, 2.67, 23.67], [4.66, 0.01, 23.63], [4.65, 3.45, 21.35], [6.24, 0.93, 21.36], [3.09, 0.92, 21.36], [1.57, 3.58, 21.28], [-1.48, 3.5, 30.6], [0.09, 0.92, 30.6], [9.22, 0.92, 30.6], [7.72, 3.53, 30.87], [1.58, 10.63, 28.31], [0.1, 2.68, 28.33], [9.21, 2.69, 28.33], [10.79, 0.05, 28.33], [-1.48, 3.53, 25.99], [0.05, 0.93, 25.99], [9.26, 0.92, 25.99], [7.73, 3.55, 25.99], [7.73, 0.02, 23.69], [0.08, 2.66, 23.68], [9.23, 2.67, 23.68], [10.8, 0.01, 23.63], [-1.5, 3.45, 21.36], [0.1, 0.93, 21.36], [9.22, 0.92, 21.36], [7.71, 3.58, 21.29]], "largest_force_eV_per_A": 0.142}, "notes_on_the_results": {"warnings": ["C has few states at its Fermi level, which its faces, strain or doping can therefore move, and it's calculated without spin–orbit coupling. On this k-mesh its slab shows a gap of 0.17 eV, within which that level is unsure, and the standard errors allow half of it."]}, "run_times": ["structure search with the learned potential PET-MAD and D3 (280 atoms): 1,474 s on 16 vCPUs (AMD EPYC).", "r²SCAN+rVV10 relaxation of a slab in our DFT code, 3 runs (80 to 280 atoms): 96 to 1,424 s each on 16 vCPUs (AMD EPYC).", "r²SCAN+rVV10 single point of a slab in our DFT code (280 atoms): 298 s on 60 vCPUs (AMD EPYC).", "r²SCAN+rVV10 single point of a slab in our DFT code, 2 runs (80 to 200 atoms): 156 to 184 s each on 16 vCPUs (AMD EPYC, Intel Xeon)."]}